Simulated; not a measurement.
{"formula": "CoRu5Ir6", "space_group": "Immm", "property": "orbital make-up of the electronic states", "method": {"name": "r²SCAN, with Löwdin's projections of the states", "program": "our DFT code", "known_error": "In our tests on 61 crystals, our DFT code and VASP agreed within 0.05 eV on a centre and 1 point on a share nine times in ten, but another choice of orbitals often changes a share by 10 to 60% of itself, and typically moves a centre by 0.1 eV, or by 0.3 for an early metal's d and 0.7 for a metal's p."}, "notes": ["Our DFT code projects the states on free atoms' orbitals, made orthogonal by Löwdin's method, and our own script averages over energy, so counts and shares are approximate.", "A shell's centre is the mean energy of the middle 80% of its filled states, over all its element's atoms, and its marks are the means around their 10% and 90% points. Its count includes its share of the bonds, so a formally empty shell has one too.", "Energies are from the Fermi level, and states are counted down to −12 eV. A shell may have gaps between its marks, so its centre is a mean and needn't be a level. Weight in a distant band can pull a mark far out, and the centre too.", "Densities of states are of both spins, and are converged to about 5%, except beside narrow peaks and in dips. Those at the Fermi level are averaged over about 0.1 eV, so beside a steep edge they take in its tail.", "The rest of the states lies in shells that aren't named, such as most elements' outer s, or in no orbital, as between the atoms. Most metals' empty p shells aren't projected on, so their neighbours' counts and shares take in part of that weight.", "These states are calculated without spin–orbit coupling, which would split Ir 5d.", "The remaining notes are on the crystal's structure and ground state.", "r²SCAN puts the magnetic metals Cr, Fe and Co too low in energy beside many of their compounds, so one that has been made can seem unstable, most of all where that element is among its competing phases.", "r²SCAN can give a metal moments that are too large, or that the real one lacks, and can choose the wrong order."], "values": {"filled_shells": {"Co 3d": {"electrons_per_atom": 7.6, "centre_eV": -2.61, "lower_mark_eV": -5.0, "upper_mark_eV": -0.5}, "Ru 4d": {"electrons_per_atom": 7.2, "centre_eV": -3.28, "lower_mark_eV": -6.3, "upper_mark_eV": -0.7}, "Ir 5d": {"electrons_per_atom": 7.8, "centre_eV": -3.8, "lower_mark_eV": -6.4, "upper_mark_eV": -1.0}}, "states_at_the_fermi_level_per_eV_per_atom": 0.88, "mean_states_per_eV_per_atom_in_ranges_from_the_fermi_level": {"−1.5 to 0 eV": 1.08, "−0.3 to 0 eV": 0.94, "0 to 0.3 eV": 0.82, "0 to 1.5 eV": 1.1}, "shares_at_the_fermi_level_percent": {"Ru 4d": 45, "Ir 5d": 37, "Co 3d": 12, "the rest": 6}, "states_at_the_fermi_level_per_eV_per_atom_of_its_element": {"Co 3d": 1.28, "Ru 4d": 0.95, "Ir 5d": 0.65}}, "structure": {"cell": {"a": 3.793, "b": 7.605, "c": 11.389}, "sites": [["Co", "2a", 0, 0, 0], ["Ru", "2d", 0.5, 0, 0.5], ["Ru", "4i", 0, 0, 0.3305], ["Ru", "4j", 0.5, 0, 0.1669], ["Ir", "4h", 0, 0.2501, 0.5], ["Ir", "8l", 0, 0.2498, 0.1663]], "relaxed_in": "r²SCAN", "starting_structure": "a calculated one from the Alexandria database"}, "ground_state": {"method": "r²SCAN", "program": "our DFT code", "energy_above_hull_meV_per_atom": 40, "magnetic_order": "antiferromagnetic"}, "notes_on_the_results": {"notes": ["Within 1.5 eV of the Fermi level the density of states, per eV and atom and averaged over about 0.1 eV, is highest (1.49) at +1.30 eV. Within 1.5 eV of the Fermi level it is lowest (0.81) at +0.20 eV."]}, "run_times": {"this_property": ["Our DFT code, r²SCAN single point with density of states (24 atoms, 135 k-points, 918-point k-mesh for the density of states, spin-polarised): 2.5 min on 16 vCPUs (Intel Xeon)."]}}